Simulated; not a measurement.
{"formula": "CsAsSe2", "space_group": "Pbca", "property": "point defect", "of": {"defect": "interstitial H"}, "method": {"name": "DD-RSH-CAM supercell at one k-point, with the atoms held where r²SCAN+rVV10 left them after a search in PBEsol, and corrected for its size", "program": "VASP 6.6.1, with our DFT code for the band gap and the permittivities, and pydefect 0.10.1 for the correction", "known_error": "Hydrogen's levels were 0.13 eV from measured ones on average in eight semiconductors."}, "notes": ["Charges from +1 to −1 were calculated, in a supercell of 64 atoms whose images lie 11.8 Å apart. There, at one mean-value k-point, away from Γ, VASP relaxed 13 defect structures with PBEsol, and then, with r²SCAN+rVV10, the best at each charge that the defect held. A relaxation stops, often at its first step in the second functional, once it is predicted to gain under 4 meV more in the first or 8 meV in the second, and that gain is counted. One that runs out of steps may have up to 50 meV left. The size correction (after Kumagai and Oba) uses a static permittivity of 6.9 to 9.1 by axis.", "VASP then ran DD-RSH-CAM on four of the defect's structures and on the perfect cell, with the atoms held. Those are the states that were stable in r²SCAN or might become so, and the hybrid hasn't tested any other charge. The valence-band top is the perfect cell's highest level, moved by r²SCAN's step from its k-point to the true top, and the gap of 2.5 eV is DD-RSH-CAM's by our DFT code. DD-RSH-CAM's share of exact exchange falls from 100% at short range to 18% at long range, which is the inverse of the crystal's electronic permittivity, and is half way between at 0.4 Å.", "Only its likeliest places were calculated, so a lower one may have been missed. Only the nearest neighbours are listed, so longer bonds may be left out.", "The remaining notes are on the crystal's structure and ground state.", "A real form can lie above another if it is made at high pressure or temperature. DFT can also misrank two forms, as r²SCAN puts rutile above anatase, and hcp Co above bcc.", "The gap in r²SCAN+rVV10 is typically 20 to 30% too narrow, by our tests."], "values": {"host_band_gap_eV": 2.51, "stable_charges": [1, -1], "transition_levels": [{"charges": "+1/-1", "above_valence_band_eV": 1.33, "below_conduction_band_eV": 1.18}]}, "structure": {"cell": {"a": 6.806, "b": 9.651, "c": 16.533}, "sites": [["Cs", "8c", 0.1352, 0.1953, 0.0767], ["As", "8c", 0.2379, 0.0294, 0.2847], ["Se", "8c", 0.0155, 0.6323, 0.7153], ["Se", "8c", 0.1353, 0.029, 0.4184]], "relaxed_in": "r²SCAN+rVV10", "starting_structure": "a measured one from the Crystallography Open Database"}, "ground_state": {"method": "r²SCAN+rVV10", "program": "our DFT code", "energy_above_hull_meV_per_atom": 7, "magnetic_order": "none"}, "notes_on_the_results": {"notes": ["As the Fermi level rises through the gap, the defect's charge goes from +1 to −1. (+1/−1) lies 1.33 eV above the valence-band top and 1.18 eV below the conduction-band bottom. It takes more than one electron at once (negative U), and there the charge 0 lies 0.15 eV higher.", "Counting from the valence-band top, the study from r²SCAN+rVV10's energies, in HSE06's gap of 2.0 eV, has (+1/−1) at 0.88 eV. That puts (+1/−1) 1.12 eV below HSE06's conduction-band bottom.", "At a charge of +1, it has 1 Se at 1.50 Å. At a charge of −1, it has 1 As at 1.54 Å, and one Se atom has moved 0.7 Å away from it.", "The remaining notes are on the crystal's structure and ground state.", "The crystal lies 7 meV per atom above another structure of this formula, a measured one (COD 2208447) in space group P2_1/c."]}, "run_times": {"this_property": ["Our DFT code, r²SCAN DFPT permittivity and Born charges with their ground state (32 atoms, 18 k-points, further k-points of its own for the field's response): 3.6 min on 16 vCPUs (Intel Xeon).", "Our DFT code, RPA@r²SCAN dielectric matrix at one q-point with its ground state (32 atoms, 2 k-points, 4,530 empty bands, 100 eV screening cutoff): 10 min on 16 vCPUs (Intel Xeon).", "Our DFT code, DD-RSH-CAM single point (32 atoms, 6 k-points): 2.4 min on 32 vCPUs (AMD EPYC).", "Our DFT code, DD-RSH-CAM's screened stand-in single point with band energies (32 atoms, 6 k-points, bands at 2 k-points): 7.8 min on 32 vCPUs (Intel Xeon).", "Our DFT code, r²SCAN single point (32 atoms, 12 k-points): 24 s on 4 vCPUs (AMD EPYC).", "Our DFT code, r²SCAN single point (32 atoms, 40 k-points): 21 s on 16 vCPUs (AMD EPYC).", "Our DFT code, r²SCAN single point with band energies, 3 runs (32 atoms): from 23 s (12 k-points, bands at 18 k-points) to 31 s (12 k-points, bands at 39 k-points) on 16 vCPUs, summing to 80 s.", "Our DFT code, HSE06 single point with band energies (32 atoms, 6 k-points, bands at 2 k-points): 4.2 min on 32 vCPUs (Intel Xeon).", "Our DFT code, r²SCAN DFPT Γ-point phonons, permittivity and Born charges with their ground state (32 atoms, 18 k-points, further k-points of its own for the field's response): 8.1 min on 16 vCPUs (Intel Xeon).", "pydefect, finite-size charge corrections, 20 runs: 2 to 4 s each on 4 vCPUs (AMD EPYC), summing to 52 s.", "Its runs, timed or not, include those on the perfect crystal, and the semilocal search for the defect's structures."]}}